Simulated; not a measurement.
{"formula": "ScTiFeCo", "space_group": "F-43m", "property": "plasma frequency and Fermi velocity", "method": {"name": "r²SCAN", "program": "The DFT code and BoltzTraP2 26.3.1", "known_error": "In our tests on 28 metals, its plasma frequencies missed the measured ones by 13% in the median and were mostly too high, most of all in the magnets Fe and FeSn, at 1.7 and 2.6 times the measured."}, "notes": ["BoltzTraP2 interpolated the bands from 432 irreducible k-points. The sums over the Fermi surface are at 300 K, without spin–orbit coupling, averaged over magnetic domains. The plasma frequency is Drude's, unscreened. All electrons are taken to have one mean free path λ, which isn't calculated. Correlations that make electrons heavier are left out.", "These are the figures of the magnetic order that is given, and can change much with that order.", "The remaining notes are on the crystal's structure and ground state.", "r²SCAN puts the magnetic metals Cr, Fe and Co too low in energy beside many of their compounds, so one that has been made can seem unstable, most of all where that element is among its competing phases.", "r²SCAN can give a metal moments that are too large, or that the real one lacks, and can choose the wrong order."], "caution": "The crystal's structure or ground state is in some doubt; see the notes after the results.", "structure": {"cell": {"a": 6.08}, "sites": [["Sc", "4a", 0, 0, 0], ["Ti", "4b", 0.5, 0.5, 0.5], ["Fe", "4c", 0.25, 0.25, 0.25], ["Co", "4d", 0.75, 0.75, 0.75]], "relaxed_in": "r²SCAN", "starting_structure": "a calculated one from the Alexandria database"}, "values": {"plasma_frequency_eV": 3.79, "rms_fermi_velocity_1e5_m_per_s": 5.36, "resistivity_times_mean_free_path_1e-16_ohm_m2": 18.5}, "ground_state": {"method": "r²SCAN", "program": "dft", "energy_above_hull_meV_per_atom": 115, "magnetic_order": "antiferromagnetic"}, "notes_on_the_results": {"notes": ["On their own k-mesh, these sums have 0.27 states per eV and atom at the Fermi level.", "The remaining notes are on the crystal's structure and ground state.", "In its magnetic order, a distortion strains the crystal by up to 1.0%, which is averaged out in the structure that is given."]}, "run_times": {"this_property": ["r²SCAN single point with band energies, 5 runs (8 atoms, 768 k-points, spin-polarised): from 18 s (bands at 180 k-points) to 77 s (bands at 320 k-points) on 16 vCPUs, summing to 3.0 min.", "BoltzTraP2, band interpolation and Boltzmann transport, 3 runs (8 atoms, 14 bands): from 12 s (432 irreducible k-points) to 15 s (75 irreducible k-points) on 4 vCPUs (AMD EPYC), summing to 41 s.", "Together these used 50 vCPU-minutes."]}}